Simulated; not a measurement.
{"formula": "Cs3Tb2DyS6", "space_group": "C2/m", "property": "point defect", "of": {"defect": "S vacancy", "site": ["S", "4i", 0.2291, 0, 0.6835]}, "method": {"name": "DD-RSH-CAM supercell at one k-point, with the atoms held where r²SCAN+rVV10 left them after a search in PBEsol, and corrected for its size", "program": "VASP 6.6.1, with our DFT code for the band gap and the permittivities, and pydefect 0.10.1 for the correction", "known_error": "Seven anion vacancies' levels were 0.2 eV from measured ones on average."}, "notes": ["The remaining notes are on the crystal's structure and ground state.", "Tb and Dy are calculated as trivalent, with their 4f electrons held in the core, so those moments and levels are left out. Their PAW files are pslibrary's, regenerated with an added f projector that was set by agreement with VASP.", "The gap in r²SCAN+rVV10 is usually too narrow, but the 4f levels that are left out, above all Pr's and Tb's, can really lie inside a wide gap, and make the real one narrower still."], "caution": "Some of these results are doubtful; see the notes after them.", "values": {"host_band_gap_eV": 3.68, "stable_charges": [2, 1, 0], "further_charges_may_be_stable": true, "transition_levels": [{"charges": "+2/+1", "above_valence_band_eV": 2.54, "below_conduction_band_eV": 1.15}, {"charges": "+1/0", "above_valence_band_eV": 3.45, "below_conduction_band_eV": 0.23}]}, "structure": {"cell": {"a": 7.043, "b": 12.2, "c": 8.36, "beta": 106.31}, "sites": [["Cs", "2a", 0, 0, 0], ["Cs", "4g", 0, 0.3331, 0], ["Tb", "4h", 0, 0.1666, 0.5], ["Dy", "2d", 0, 0.5, 0.5], ["S", "4i", 0.2291, 0, 0.6835], ["S", "8j", 0.2271, 0.334, 0.6833]], "relaxed_in": "r²SCAN+rVV10", "starting_structure": "a calculated one from the Alexandria database"}, "ground_state": {"method": "r²SCAN+rVV10", "program": "our DFT code", "energy_above_hull_meV_per_atom": 3, "magnetic_order_without_4f_moments": "none"}, "notes_on_the_results": {"notes": ["Charges from +2 to 0 were calculated, in a supercell of 48 atoms whose images lie 11.7 Å apart. There, at one mean-value k-point, away from Γ, VASP relaxed six defect structures with PBEsol, and then, with r²SCAN+rVV10, the best at each charge that the defect held. A relaxation stops, often at its first step in the second functional, once it is predicted to gain under 4 meV more in the first or 8 meV in the second, and that gain is counted. One that runs out of steps may have up to 50 meV left. The size correction (after Kumagai and Oba) uses a static permittivity of 8.8 to 13.4 by axis. Of two sites it is on the one that is lowest at a charge of +2, by 0.00 eV in PBEsol. Its other charges were started only there, and on another site its levels may differ.", "VASP then ran DD-RSH-CAM on three of the defect's structures and on the perfect cell, with the atoms held. Those are the states that were stable in r²SCAN or might become so, and the hybrid hasn't tested any other charge. The valence-band top is the perfect cell's highest level, moved by r²SCAN's step from its k-point to the true top, and the gap of 3.7 eV is DD-RSH-CAM's by our DFT code. The 4f electrons of Tb and Dy are held in the core, so any band edge, level or trapping that they would bring is left out. DD-RSH-CAM's share of exact exchange falls from 100% at short range to 21% at long range, which is the inverse of the crystal's electronic permittivity, and is half way between at 0.4 Å.", "As the Fermi level rises through the gap, the defect's charge goes from +2 to +1, then 0. (+2/+1) lies 2.54 eV above the valence-band top and 1.15 eV below the conduction-band bottom. (+1/0) lies 3.45 eV above the valence-band top and 0.23 eV below the conduction-band bottom. No negative state was found to be stable in the gap.", "Counting from the valence-band top, the study from r²SCAN+rVV10's energies, in HSE06's gap of 3.0 eV, has (+2/+1) at 1.89 eV; (+1/0) at 2.93 eV. That puts (+2/+1) 1.10 eV and (+1/0) 0.06 eV below HSE06's conduction-band bottom.", "At a charge of +2, its nearest Dy (at first 2.76 Å away) moves about 0.3 Å outwards, and its 2 nearest Tb (at first 2.77 Å away) move about 0.3 Å outwards. At a charge of +1, with one unpaired electron and 76% of the atoms' spin on two Tb and one Dy, its nearest Dy (at first 2.76 Å away) moves about 0.15 Å outwards, and its 2 nearest Tb (at first 2.77 Å away) move about 0.1 Å outwards. At a charge of 0, its nearest Dy (at first 2.76 Å away) moves about 0.05 Å outwards, and its 2 nearest Tb (at first 2.77 Å away) move by under 0.05 Å on average.", "No run was made at a negative charge, since the search stops where PBEsol shows no level of the defect's own for more electrons, so such a state isn't ruled out."]}, "run_times": {"this_property": ["Our DFT code, r²SCAN DFPT permittivity and Born charges with their ground state (12 atoms, 48 k-points, 4×4×4 k-mesh for the field's response in a reduced basis, 288-point k-mesh for the sum of the electric susceptibility): 69 s on 16 vCPUs (AMD EPYC).", "Our DFT code, RPA@r²SCAN dielectric matrix at one q-point with its ground state (12 atoms, 3 k-points, 1,438 empty bands, 150 eV screening cutoff): 53 s on 16 vCPUs (Intel Xeon).", "Our DFT code, DD-RSH-CAM single point (12 atoms, 30 k-points): 76 s on 16 vCPUs (Intel Xeon).", "Our DFT code, DD-RSH-CAM's screened stand-in single point with band energies (12 atoms, 30 k-points, bands at 3 k-points): 4.0 min on 16 vCPUs (Intel Xeon).", "Our DFT code, r²SCAN single point, 2 runs (12 atoms): 14 s (30 k-points) and 31 s (108 k-points) on 4 vCPUs (Intel Xeon).", "Our DFT code, r²SCAN single point with band energies, 2 runs (12 atoms, 30 k-points): 10 s (bands at 51 k-points) and 17 s (bands at 77 k-points) on 16 vCPUs (Intel Xeon).", "Our DFT code, r²SCAN single point with band energies, 2 runs (12 atoms): 23 s (4×4×4 k-mesh, bands at 4 k-points) and 28 s (30 k-points, bands at 36 k-points) on 4 vCPUs (Intel Xeon).", "Our DFT code, HSE06 single point with band energies (12 atoms, 30 k-points, bands at 3 k-points): 3.1 min on 16 vCPUs (Intel Xeon).", "Our DFT code, r²SCAN DFPT Γ-point phonons, permittivity and Born charges with their ground state (12 atoms, 48 k-points, 4×4×4 k-mesh for the field's response in a reduced basis, 288-point k-mesh for the sum of the electric susceptibility): 9.8 min on 16 vCPUs (Intel Xeon).", "pydefect, finite-size charge corrections, 8 runs: 1 to 3 s each on 4 vCPUs, summing to 17 s.", "Its runs, timed or not, include those on the perfect crystal, and the semilocal search for the defect's structures."]}}